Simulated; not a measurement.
{"material": "amorphous SiO₂/largely crystalline HfO₂ with an oxide layer of Ho", "family": "dipole layers between amorphous silica and largely crystalline hafnia", "design": {"dopant": "Ho", "codopant": null, "share": 50}, "added_cations_1e14_per_cm2": {"Ho": 7.26}, "method": "Learned potentials made this structure. NEP89 quenched the two films, and PET-MAD relaxed them, and then, with every mass set to 25 u, melted the middle of the stack at 5000 K, held it at 3200 K for 4.5 ps, cooled it to 1400 K in 9 ps and then to 100 K, and relaxed it. r²SCAN in our DFT code at 500 eV (PAW, Γ point, dipole correction) then relaxed it for up to 12 steps, towards 0.12 eV/Å. Atoms tagged 0 stayed where the potentials put them, and those tagged 2 moved as one body. The undoped stacks' and crystalline oxides' values were calculated beforehand in our DFT code, with the same PAW files. A threshold shift is the vacuum step of a blank, which is the same stack with a layer of HfO₂, less this stack's. The learned potential is poor for open 4f shells, so it melted Y in place of Ho, and only the DFT relaxation tells the two apart. There Ho is trivalent, with its 4f electrons held in the core, so their levels are left out of the gap.", "check_against_measurements": "This method missed its check: for six elements, differences between mean shifts were 0.32 V off, where 0.25 was allowed and predicting no change gives 0.44. That supports a large change's direction, and not its size. The other quantities are unchecked. No measured shift was compared for Ho.", "limits": "There is no silicon channel, gate metal or fixed charge, and the layer was put at the interface by hand. The potentials have no explicit long-range electrostatics. PET-MAD's energies favour large dipoles more than r²SCAN's do, so it probably exaggerates differences between layers. The slab's free faces can set its gap. The melt's height is fixed by an assumed volume for each oxide, which the added thickness mostly repeats.", "note": "This is one small glass. Its step scatters from glass to glass by 0.6 to 1.2 V, depending on the layer, so only the mean of many is a prediction. A state's shares are as our DFT code divides it among the atoms, and another division would give other shares.", "caution": "Some of these results are doubtful; see the notes after them.", "zero_of_the_shifts": "The blank only adds HfO₂ to HfO₂, which should shift nothing, yet its vacuum step lies 0.26 ± 0.05 V from that of the stack with no layer, for an unknown cause. So the zero of these shifts is unsure by about that much, and those from the blank were mostly more negative than the measured ones.", "threshold_shift_of_all_cells_V": {"mean": -0.288, "standard_error": 0.065, "cells": 128, "mean_from_the_stack_with_no_layer": -0.023}, "r2SCAN": {"vacuum_step_hafnia_less_silica_eV": -0.876, "slab_gap_eV": 4.142, "highest_filled_state_shares": {"O": 0.94, "Si": 0.0, "Hf": 0.06, "Ho": 0.0}, "lowest_empty_state_shares": {"O": 0.4, "Si": 0.0, "Hf": 0.59, "Ho": 0.01}, "threshold_shift_V": -0.09, "largest_force_left_eV_per_angstrom": 0.104, "dopants": {"Ho": {"effective_coordination_number": 5.44, "oxygen_bond_angstrom": 2.27, "share_of_its_oxygens_on_Si": 0.63, "share_of_its_oxygens_on_Hf": 0.4}}, "Si_O_Si_bridges": 39, "oxygens_on_one_Si": 18, "O_O_bonds": 0}, "HSE06_on_that_structure": {"vacuum_step_hafnia_less_silica_eV": -0.946, "slab_gap_eV": 5.174}, "structure_from_the_learned_potentials": {"cell_angstrom": [10.5, 10.5, 29.0], "elements": "O Si Si Si O O O Si O O O O O O O Si O O Si Si O O Si O O Si O O Si O Si O Si O Si O O O Si O O O O O Si Si O O O Si O O O O Si O O Si O O O O O Si O Si O Si Si Si O O O O Hf O O O Hf Hf O Hf O Hf Hf O O Hf O O O O Hf O O O O Hf Hf O O O Hf O O Hf O O O O Hf O Hf Hf O O Hf Hf Hf O O O O O O O O O Hf O O Hf Hf Hf Hf O O O O Hf O O O O Ho O O Ho O O O O O O Ho Ho O O Ho Ho Ho O Ho O", "tags": "00010101100101010011101101110001011110000001000010010101011110101100010112121211111222221212111212222222112122211212121121221211112122121122211111111111111111111111", "positions_angstrom": [[7.743, 0.365, 5.581], [9.655, 6.299, 8.2], [7.18, 1.645, 6.456], [5.727, 9.589, 11.246], [1.966, 5.513, 5.783], [2.913, 4.248, 9.688], [10.245, 7.582, 7.415], [2.701, 9.331, 10.282], [1.864, 2.401, 11.001], [6.762, 8.245, 5.387], [7.498, 1.3, 8.034], [7.85, 2.191, 12.149], [8.402, 5.485, 7.549], [2.816, 0.61, 16.472], [0.429, 5.288, 8.121], [10.009, 10.014, 16.289], [3.124, 0.401, 6.808], [3.268, 7.054, 7.546], [2.079, 6.701, 12.043], [10.343, 4.258, 13.144], [4.781, 6.144, 9.736], [9.973, 4.476, 5.83], [4.032, 4.969, 10.619], [4.821, 3.834, 11.441], [5.882, 6.712, 7.374], [9.837, 6.472, 11.284], [5.412, 0.439, 12.115], [6.934, 9.923, 10.152], [1.796, 0.036, 7.678], [5.55, 1.588, 6.257], [4.544, 6.226, 8.132], [1.654, 10.439, 10.919], [3.195, 3.532, 8.224], [6.209, 8.431, 12.289], [9.309, 1.558, 12.141], [2.194, 2.804, 15.128], [9.614, 7.772, 12.232], [1.057, 1.199, 8.572], [6.973, 10.341, 8.583], [4.412, 6.795, 5.247], [4.245, 4.676, 7.75], [9.366, 8.758, 5.395], [4.045, 2.17, 8.333], [3.485, 5.926, 11.85], [7.913, 9.271, 5.976], [8.308, 4.665, 6.152], [7.144, 5.593, 5.348], [2.264, 9.379, 8.723], [9.474, 0.078, 12.795], [2.872, 6.86, 5.968], [5.365, 10.351, 8.225], [2.246, 8.191, 11.329], [7.734, 9.245, 7.624], [1.864, 0.646, 13.844], [6.051, 6.814, 5.762], [10.257, 2.643, 12.971], [7.751, 3.126, 6.126], [5.325, 0.352, 13.766], [10.159, 9.107, 14.974], [1.903, 7.196, 13.567], [0.924, 6.155, 11.08], [1.903, 3.441, 7.212], [4.301, 9.354, 10.457], [0.908, 4.65, 6.689], [9.258, 6.606, 9.755], [1.788, 1.262, 15.344], [0.64, 10.018, 6.706], [0.274, 8.526, 6.215], [4.538, 0.976, 7.375], [0.997, 1.334, 10.226], [1.712, 7.989, 5.577], [6.769, 0.057, 14.39], [8.414, 2.359, 17.832], [2.011, 5.813, 21.931], [9.794, 2.516, 19.57], [9.984, 2.318, 21.725], [0.341, 0.909, 16.058], [2.012, 9.314, 21.934], [4.77, 2.364, 19.683], [4.66, 5.727, 19.655], [5.396, 7.442, 15.889], [8.061, 5.384, 15.204], [6.797, 3.953, 15.893], [3.478, 9.312, 23.332], [6.142, 0.569, 22.23], [7.257, 2.321, 21.932], [4.73, 5.819, 21.748], [6.142, 7.567, 22.23], [1.022, 2.402, 18.214], [4.773, 0.566, 23.704], [5.8, 2.326, 17.919], [7.588, 4.069, 23.748], [9.672, 9.242, 19.646], [6.001, 4.058, 20.035], [0.708, 3.945, 20.153], [7.255, 9.319, 21.935], [0.6, 7.844, 19.906], [3.478, 2.312, 23.332], [8.734, 2.318, 23.312], [10.027, 7.568, 23.679], [7.586, 0.57, 23.747], [9.983, 5.817, 21.725], [3.477, 5.813, 23.33], [4.729, 9.318, 21.749], [5.417, 7.634, 20.039], [1.802, 0.536, 18.37], [2.33, 7.562, 23.748], [8.661, 0.577, 19.593], [2.33, 4.063, 23.748], [4.773, 7.564, 23.705], [0.898, 0.563, 22.213], [2.831, 6.284, 19.08], [1.57, 7.473, 18.098], [0.898, 4.062, 22.21], [2.997, 9.08, 18.47], [2.329, 0.562, 23.753], [7.308, 4.112, 18.18], [8.734, 5.816, 23.312], [1.836, 4.343, 18.532], [3.137, 4.367, 16.999], [10.028, 4.064, 23.681], [8.178, 8.346, 18.71], [10.025, 0.567, 23.68], [4.773, 4.066, 23.706], [4.845, 1.961, 14.039], [4.73, 2.319, 21.749], [5.976, 0.566, 20.02], [8.201, 5.719, 17.224], [4.685, 9.462, 19.578], [0.822, 5.716, 17.43], [2.012, 2.311, 21.934], [6.995, 7.435, 17.289], [0.897, 7.564, 22.21], [8.734, 9.317, 23.312], [7.332, 0.683, 18.119], [7.257, 5.818, 21.933], [3.452, 0.859, 19.424], [8.62, 4.063, 19.621], [7.588, 7.567, 23.747], [6.142, 4.068, 22.231], [9.983, 9.317, 21.725], [3.506, 3.888, 19.642], [0.664, 0.408, 20.021], [8.48, 10.257, 16.732], [6.316, 3.36, 12.883], [5.762, 9.516, 17.823], [9.934, 1.426, 10.626], [4.614, 3.336, 15.921], [4.272, 9.722, 14.238], [9.4, 5.072, 12.066], [0.312, 9.426, 17.696], [6.819, 5.422, 13.576], [2.412, 7.551, 16.259], [4.068, 4.896, 14.442], [1.991, 5.477, 15.321], [4.0, 9.05, 16.271], [5.912, 5.831, 18.113], [7.878, 7.414, 15.362], [5.108, 6.741, 13.824], [2.692, 2.751, 12.9], [0.866, 9.319, 13.046], [1.433, 4.582, 13.166], [8.111, 8.995, 13.702], [9.858, 4.731, 14.638]]}, "structure_after_r2SCAN": {"cell_angstrom": [10.5, 10.5, 29.0], "elements": "O Si Si Si O O O Si O O O O O O O Si O O Si Si O O Si O O Si O O Si O Si O Si O Si O O O Si O O O O O Si Si O O O Si O O O O Si O O Si O O O O O Si O Si O Si Si Si O O O O Hf O O O Hf Hf O Hf O Hf Hf O O Hf O O O O Hf O O O O Hf Hf O O O Hf O O Hf O O O O Hf O Hf Hf O O Hf Hf Hf O O O O O O O O O Hf O O Hf Hf Hf Hf O O O O Hf O O O O Ho O O Ho O O O O O O Ho Ho O O Ho Ho Ho O Ho O", "tags": "00010101100101010011101101110001011110000001000010010101011110101100010112121211111222221212111212222222112122211212121121221211112122121122211111111111111111111111", "positions_angstrom": [[7.743, 0.365, 5.581], [9.655, 6.299, 8.2], [7.18, 1.645, 6.456], [5.65, 9.627, 11.187], [1.966, 5.513, 5.783], [2.874, 4.275, 9.664], [10.245, 7.582, 7.415], [2.63, 9.372, 10.286], [1.766, 2.46, 10.936], [6.762, 8.245, 5.387], [7.498, 1.3, 8.034], [7.69, 2.282, 12.037], [8.402, 5.485, 7.549], [2.552, 0.63, 16.247], [0.429, 5.288, 8.121], [9.772, 10.091, 16.048], [3.124, 0.401, 6.808], [3.268, 7.054, 7.546], [1.922, 6.739, 11.966], [10.226, 4.312, 13.008], [4.79, 6.129, 9.735], [9.973, 4.476, 5.83], [3.965, 5.005, 10.613], [4.653, 3.872, 11.526], [5.882, 6.712, 7.374], [9.707, 6.545, 11.207], [5.317, 0.501, 11.998], [6.909, 9.929, 10.147], [1.796, 0.036, 7.678], [5.55, 1.588, 6.257], [4.544, 6.226, 8.132], [1.553, 10.476, 10.881], [3.195, 3.532, 8.224], [6.103, 8.473, 12.24], [9.141, 1.63, 12.043], [2.032, 2.858, 14.939], [9.467, 7.843, 12.141], [1.057, 1.199, 8.572], [6.973, 10.341, 8.583], [4.412, 6.795, 5.247], [4.245, 4.676, 7.75], [9.366, 8.758, 5.395], [4.045, 2.17, 8.333], [3.365, 6.029, 11.763], [7.913, 9.271, 5.976], [8.308, 4.665, 6.152], [7.144, 5.593, 5.348], [2.264, 9.379, 8.723], [9.262, 0.144, 12.69], [2.872, 6.86, 5.968], [5.365, 10.351, 8.225], [2.129, 8.247, 11.311], [7.734, 9.245, 7.624], [1.655, 0.71, 13.626], [6.051, 6.814, 5.762], [10.078, 2.708, 12.891], [7.751, 3.126, 6.126], [5.109, 0.4, 13.634], [9.963, 9.13, 14.785], [1.667, 7.229, 13.47], [0.793, 6.249, 10.948], [1.903, 3.441, 7.212], [4.23, 9.347, 10.431], [0.908, 4.65, 6.689], [9.141, 6.674, 9.688], [1.563, 1.325, 15.11], [0.64, 10.018, 6.706], [0.274, 8.526, 6.215], [4.538, 0.976, 7.375], [0.908, 1.372, 10.201], [1.712, 7.989, 5.577], [6.525, 0.092, 14.314], [8.115, 2.41, 17.53], [1.635, 5.865, 21.629], [9.48, 2.535, 19.27], [9.608, 2.37, 21.422], [0.096, 0.984, 15.8], [1.636, 9.366, 21.632], [4.443, 2.416, 19.391], [4.323, 5.761, 19.35], [5.131, 7.501, 15.629], [7.908, 5.446, 14.968], [6.594, 3.941, 15.418], [3.102, 9.364, 23.029], [5.766, 0.622, 21.927], [6.881, 2.373, 21.63], [4.354, 5.871, 21.445], [5.766, 7.619, 21.928], [0.736, 2.445, 17.931], [4.397, 0.618, 23.402], [5.488, 2.409, 17.609], [7.212, 4.122, 23.446], [9.34, 9.297, 19.357], [5.661, 4.106, 19.742], [0.34, 4.0, 19.846], [6.879, 9.371, 21.632], [0.254, 7.893, 19.632], [3.102, 2.364, 23.029], [8.358, 2.37, 23.01], [9.651, 7.62, 23.377], [7.21, 0.622, 23.445], [9.607, 5.869, 21.422], [3.1, 5.865, 23.027], [4.353, 9.37, 21.446], [5.104, 7.67, 19.714], [1.505, 0.578, 18.11], [1.954, 7.614, 23.446], [8.315, 0.619, 19.284], [1.954, 4.115, 23.445], [4.397, 7.616, 23.402], [0.522, 0.615, 21.91], [2.489, 6.331, 18.849], [1.261, 7.518, 17.851], [0.522, 4.115, 21.907], [2.69, 9.124, 18.217], [1.953, 0.614, 23.45], [7.009, 4.126, 17.938], [8.358, 5.869, 23.01], [1.514, 4.386, 18.26], [2.887, 4.461, 16.79], [9.652, 4.116, 23.378], [7.852, 8.405, 18.414], [9.649, 0.619, 23.378], [4.397, 4.118, 23.404], [4.63, 1.997, 13.915], [4.354, 2.372, 21.446], [5.651, 0.631, 19.719], [7.893, 5.709, 16.981], [4.379, 9.514, 19.283], [0.534, 5.773, 17.141], [1.636, 2.363, 21.632], [6.679, 7.442, 17.03], [0.521, 7.616, 21.908], [8.357, 9.369, 23.01], [7.022, 0.724, 17.796], [6.88, 5.87, 21.63], [3.138, 0.903, 19.161], [8.257, 4.052, 19.395], [7.212, 7.619, 23.444], [5.766, 4.12, 21.928], [9.607, 9.369, 21.422], [3.165, 3.923, 19.387], [0.306, 0.485, 19.729], [8.237, 10.328, 16.449], [6.211, 3.402, 12.953], [5.447, 9.576, 17.526], [9.834, 1.473, 10.556], [4.361, 3.423, 15.722], [4.023, 9.773, 14.012], [9.285, 5.128, 11.942], [0.031, 9.493, 17.451], [6.696, 5.536, 13.33], [2.179, 7.588, 16.057], [3.89, 4.943, 14.249], [1.78, 5.562, 15.13], [3.716, 9.092, 16.02], [5.566, 5.819, 17.782], [7.654, 7.464, 15.17], [4.971, 6.772, 13.594], [2.656, 2.879, 12.773], [0.661, 9.367, 12.893], [1.315, 4.646, 12.974], [7.916, 9.079, 13.598], [9.769, 4.849, 14.493]]}, "notes_on_the_results": {"known_limit": "Where our DFT code holds a lanthanide's 4f shell in the core, it uses pslibrary's PAW files with an added f projector. That projector was set by agreement with VASP, so a repeat in VASP isn't wholly independent. "}, "run_times": ["melt and quench of 2 cells with the learned potential PET-MAD, 64 runs (164 atoms): 2,412 to 5,199 s each on 4 vCPUs (AMD EPYC, Intel Xeon).", "r²SCAN relaxation in our DFT code, 128 runs (164 atoms): 117 to 1,041 s each on 16 vCPUs (AMD EPYC, Intel Xeon).", "HSE06 single point in our DFT code, 4 runs (164 atoms): 493 to 879 s each on 16 vCPUs (AMD EPYC, Intel Xeon)."]}